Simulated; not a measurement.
{"material": "amorphous SiO₂/largely crystalline HfO₂ with an oxide layer of Bi", "family": "dipole layers between amorphous silica and largely crystalline hafnia", "design": {"dopant": "Bi", "codopant": null, "share": 50}, "added_cations_1e14_per_cm2": {"Bi": 7.26}, "method": "Learned potentials made this structure. NEP89 quenched the two films, and PET-MAD relaxed them, and then, with every mass set to 25 u, melted the middle of the stack at 5000 K, held it at 3200 K for 4.5 ps, cooled it to 1400 K in 9 ps and then to 100 K, and relaxed it. r²SCAN at 500 eV (PAW, Γ point, dipole correction) then relaxed it for up to 12 steps, towards 0.12 eV/Å. Atoms tagged 0 stayed where the potentials put them, and those tagged 2 moved as one body. The undoped stacks' and crystalline oxides' values were calculated beforehand in the DFT code, with the same PAW files. A threshold shift is the vacuum step of a blank, which is the same stack with a layer of HfO₂, less this stack's.", "check_against_measurements": "This method missed its check: for six elements, differences between mean shifts were 0.32 V off, where 0.25 was allowed and predicting no change gives 0.44. That supports a large change's direction, and not its size. The other quantities are unchecked. No measured shift was compared for Bi.", "limits": "There is no silicon channel, gate metal or fixed charge, and the layer was put at the interface by hand. The potentials have no explicit long-range electrostatics. PET-MAD's energies favour large dipoles more than r²SCAN's do, so it probably exaggerates differences between layers. The slab's free faces can set its gap. The melt's height is fixed by an assumed volume for each oxide, which the added thickness mostly repeats.", "note": "This is one small glass. Its step scatters from glass to glass by 0.6 to 1.2 V, depending on the layer, so only the mean of many is a prediction. A state's shares are as the DFT code divides it among the atoms, and another division would give other shares.", "zero_of_the_shifts": "The blank only adds HfO₂ to HfO₂, which should shift nothing, yet its vacuum step lies 0.26 ± 0.05 V from that of the stack with no layer, for an unknown cause. So the zero of these shifts is unsure by about that much, and those from the blank were mostly more negative than the measured ones.", "threshold_shift_of_all_cells_V": {"mean": -0.673, "standard_error": 0.064, "cells": 128, "mean_from_the_stack_with_no_layer": -0.408}, "r2SCAN": {"vacuum_step_hafnia_less_silica_eV": -0.731, "slab_gap_eV": 3.363, "highest_filled_state_shares": {"O": 0.9, "Si": 0.0, "Hf": 0.03, "Bi": 0.07}, "lowest_empty_state_shares": {"O": 0.43, "Si": 0.02, "Hf": 0.01, "Bi": 0.53}, "threshold_shift_V": -0.565, "largest_force_left_eV_per_angstrom": 0.117, "dopants": {"Bi": {"effective_coordination_number": 3.67, "oxygen_bond_angstrom": 2.187, "share_of_its_oxygens_on_Si": 0.38, "share_of_its_oxygens_on_Hf": 0.69}}, "Si_O_Si_bridges": 42, "oxygens_on_one_Si": 12, "O_O_bonds": 0}, "structure_from_the_learned_potentials": {"cell_angstrom": [10.5, 10.5, 30.0], "elements": "O O Si O O O O Si O O O Si O O O Si O Si Si O O O O O O O Si O Si Si O O O Si O O Si O Si O Si O O O O Si O O Si O Si O O O O Si O O Si O O Si Si O O Si Si O Si Si O O O O Hf O O O O O O O O O Hf Hf O Hf Hf O O Hf O Hf O O O Hf O Hf Hf O O O O O O Hf Hf O O O Hf Hf O O Hf O Hf O O Hf O O O Hf O O O O Hf Hf O Hf O O O Hf O O O O Hf Hf O O Bi O O Bi O O O Bi O Bi O O Bi Bi O Bi O Bi", "tags": "10001001100001100100101100100110101011111001100111110011100001001111001122121112221222121112211211212121222122111212121122221221111222112111212111111111111111111111", "positions_angstrom": [[6.365, 9.137, 10.106], [10.329, 9.98, 5.673], [3.38, 1.358, 6.376], [6.757, 5.049, 8.57], [0.695, 9.335, 10.196], [6.169, 8.656, 5.872], [4.841, 9.188, 8.055], [3.523, 9.061, 11.782], [6.684, 7.163, 13.159], [3.032, 5.545, 5.448], [8.821, 7.913, 5.749], [7.364, 7.682, 6.416], [7.902, 3.769, 6.601], [8.121, 7.402, 10.67], [3.162, 1.962, 10.683], [0.332, 0.782, 6.491], [10.494, 8.426, 7.781], [4.165, 2.093, 9.379], [10.331, 9.633, 8.87], [9.469, 2.91, 8.597], [9.094, 5.142, 10.08], [4.723, 3.605, 9.197], [5.663, 5.62, 11.016], [5.328, 0.949, 9.646], [10.488, 4.592, 6.893], [1.016, 7.548, 5.482], [10.008, 3.84, 9.806], [3.54, 8.05, 6.11], [9.413, 3.357, 7.036], [5.357, 6.514, 12.403], [8.97, 5.456, 12.66], [0.295, 0.471, 8.095], [10.242, 3.541, 13.973], [10.304, 8.426, 6.151], [4.45, 5.68, 13.439], [1.853, 0.997, 6.055], [0.606, 8.513, 11.587], [4.588, 7.913, 12.045], [3.296, 1.58, 12.284], [0.065, 6.99, 11.379], [8.726, 4.318, 13.862], [9.912, 2.078, 6.169], [6.963, 6.157, 6.112], [6.976, 3.327, 10.612], [0.94, 4.539, 9.37], [3.625, 4.202, 6.214], [1.872, 6.428, 7.613], [2.115, 8.362, 12.129], [7.695, 8.449, 9.5], [3.683, 9.487, 10.24], [6.028, 4.422, 9.908], [7.502, 3.325, 13.491], [3.558, 1.579, 7.983], [3.666, 2.724, 5.524], [3.607, 0.003, 12.574], [5.059, 9.84, 9.484], [10.122, 0.596, 14.646], [4.324, 0.111, 5.909], [2.386, 6.914, 6.129], [5.187, 4.408, 6.581], [7.48, 7.823, 8.015], [9.29, 10.296, 13.485], [4.714, 9.126, 6.454], [2.556, 3.998, 7.437], [10.297, 9.266, 12.729], [9.11, 6.256, 11.243], [6.854, 8.3, 14.348], [1.84, 1.962, 12.992], [6.7, 4.818, 6.958], [1.29, 4.928, 7.849], [5.553, 9.232, 14.544], [8.781, 9.646, 9.347], [6.349, 5.694, 24.488], [1.099, 8.448, 22.727], [0.894, 6.105, 20.466], [1.09, 5.72, 22.536], [8.49, 3.362, 19.079], [8.04, 0.148, 19.187], [6.806, 7.056, 20.445], [4.603, 8.45, 22.716], [4.601, 0.475, 22.531], [6.349, 0.444, 24.483], [9.542, 6.918, 20.193], [2.846, 5.696, 24.482], [9.851, 9.568, 23.025], [8.097, 1.731, 24.12], [1.025, 4.972, 18.752], [8.098, 6.98, 24.118], [10.46, 3.2, 19.355], [7.666, 5.734, 18.152], [2.804, 10.023, 20.86], [4.599, 1.733, 24.114], [4.597, 3.199, 22.725], [2.324, 1.328, 17.89], [4.701, 8.395, 19.36], [9.848, 8.133, 24.552], [4.662, 5.613, 19.136], [4.515, 6.864, 20.626], [6.346, 8.135, 24.54], [0.872, 0.263, 20.39], [4.598, 6.985, 24.109], [3.88, 5.622, 16.375], [6.346, 2.885, 24.549], [3.754, 8.35, 16.428], [1.094, 3.196, 22.725], [9.846, 5.691, 24.488], [8.105, 8.445, 22.727], [8.158, 8.644, 20.14], [9.844, 4.315, 23.018], [9.845, 2.883, 24.545], [9.856, 9.49, 20.927], [6.333, 4.271, 20.822], [4.624, 10.366, 20.082], [2.845, 4.316, 23.018], [1.716, 2.082, 19.706], [2.852, 8.135, 24.539], [1.06, 1.933, 15.092], [9.852, 0.443, 24.497], [4.372, 3.679, 19.831], [2.92, 4.39, 20.932], [2.846, 2.884, 24.545], [2.852, 9.568, 23.014], [8.104, 0.469, 22.54], [4.6, 5.72, 22.532], [8.461, 8.395, 18.141], [1.097, 1.732, 24.117], [2.853, 0.444, 24.482], [2.51, 3.536, 15.14], [6.417, 9.711, 20.923], [5.14, 1.817, 20.004], [2.161, 4.576, 16.964], [6.349, 4.316, 23.019], [8.095, 3.192, 22.725], [1.096, 6.982, 24.116], [9.897, 1.705, 20.582], [2.426, 0.755, 15.865], [8.096, 5.719, 22.536], [7.958, 5.375, 20.093], [1.275, 6.09, 16.015], [3.958, 0.255, 18.128], [1.094, 0.473, 22.536], [0.823, 2.748, 17.033], [6.355, 9.568, 23.014], [4.628, 10.283, 16.095], [9.969, 4.492, 20.867], [5.156, 1.574, 15.518], [8.178, 10.208, 17.172], [8.164, 9.295, 14.152], [7.185, 7.491, 15.739], [8.897, 6.492, 16.664], [2.549, 7.141, 20.577], [10.322, 3.045, 11.162], [6.169, 9.718, 17.203], [5.38, 7.265, 17.528], [4.424, 2.566, 12.886], [7.666, 1.782, 20.52], [8.41, 4.932, 15.285], [0.973, 10.475, 18.432], [6.864, 1.853, 12.136], [1.149, 3.954, 12.452], [8.681, 0.8, 12.403], [2.942, 6.988, 14.996], [3.435, 3.276, 18.044], [4.746, 3.535, 14.842]]}, "structure_after_r2SCAN": {"cell_angstrom": [10.5, 10.5, 30.0], "elements": "O O Si O O O O Si O O O Si O O O Si O Si Si O O O O O O O Si O Si Si O O O Si O O Si O Si O Si O O O O Si O O Si O Si O O O O Si O O Si O O Si Si O O Si Si O Si Si O O O O Hf O O O O O O O O O Hf Hf O Hf Hf O O Hf O Hf O O O Hf O Hf Hf O O O O O O Hf Hf O O O Hf Hf O O Hf O Hf O O Hf O O O Hf O O O O Hf Hf O Hf O O O Hf O O O O Hf Hf O O Bi O O Bi O O O Bi O Bi O O Bi Bi O Bi O Bi", "tags": "10001001100001100100101100100110101011111001100111110011100001001111001122121112221222121112211211212121222122111212121122221221111222112111212111111111111111111111", "positions_angstrom": [[6.369, 9.114, 10.116], [10.329, 9.98, 5.673], [3.38, 1.358, 6.376], [6.757, 5.049, 8.57], [0.717, 9.314, 10.168], [6.169, 8.656, 5.872], [4.841, 9.188, 8.055], [3.512, 9.028, 11.771], [6.651, 7.077, 13.042], [3.032, 5.545, 5.448], [8.821, 7.913, 5.749], [7.364, 7.682, 6.416], [7.902, 3.769, 6.601], [8.173, 7.397, 10.638], [3.149, 1.901, 10.622], [0.332, 0.782, 6.491], [10.494, 8.426, 7.781], [4.181, 2.082, 9.365], [10.331, 9.633, 8.87], [9.469, 2.91, 8.597], [9.095, 5.128, 10.014], [4.723, 3.605, 9.197], [5.652, 5.557, 10.977], [5.346, 0.934, 9.626], [10.488, 4.592, 6.893], [1.016, 7.548, 5.482], [10.034, 3.832, 9.801], [3.54, 8.05, 6.11], [9.413, 3.357, 7.036], [5.308, 6.421, 12.35], [8.989, 5.427, 12.587], [0.295, 0.471, 8.095], [10.189, 3.476, 13.907], [10.304, 8.426, 6.151], [4.42, 5.574, 13.387], [1.853, 0.997, 6.055], [0.584, 8.462, 11.532], [4.482, 7.786, 11.975], [3.273, 1.524, 12.218], [0.14, 6.915, 11.292], [8.692, 4.274, 13.757], [9.912, 2.078, 6.169], [6.963, 6.157, 6.112], [7.001, 3.271, 10.534], [0.96, 4.541, 9.364], [3.625, 4.202, 6.214], [1.872, 6.428, 7.613], [2.059, 8.456, 12.171], [7.706, 8.448, 9.496], [3.687, 9.46, 10.231], [6.041, 4.386, 9.884], [7.499, 3.252, 13.38], [3.558, 1.579, 7.983], [3.666, 2.724, 5.524], [3.678, -0.028, 12.545], [5.068, 9.823, 9.489], [9.93, 0.501, 14.398], [4.324, 0.111, 5.909], [2.386, 6.914, 6.129], [5.187, 4.408, 6.581], [7.48, 7.823, 8.015], [9.146, 10.309, 13.144], [4.714, 9.126, 6.454], [2.556, 3.998, 7.437], [10.087, 9.105, 12.59], [9.151, 6.229, 11.181], [6.817, 8.321, 14.102], [1.775, 1.834, 12.851], [6.7, 4.818, 6.958], [1.29, 4.928, 7.849], [5.377, 8.964, 14.446], [8.78, 9.654, 9.33], [6.182, 5.435, 24.213], [0.932, 8.189, 22.452], [0.722, 5.886, 20.216], [0.924, 5.461, 22.261], [8.318, 3.141, 18.806], [7.88, -0.114, 18.91], [6.618, 6.807, 20.182], [4.436, 8.191, 22.44], [4.435, 0.216, 22.255], [6.183, 0.185, 24.208], [9.366, 6.68, 19.956], [2.68, 5.436, 24.207], [9.685, 9.309, 22.75], [7.93, 1.472, 23.845], [0.846, 4.773, 18.48], [7.931, 6.721, 23.842], [10.287, 2.971, 19.063], [7.569, 5.549, 17.896], [2.63, 9.776, 20.581], [4.432, 1.474, 23.839], [4.431, 2.94, 22.45], [2.146, 1.126, 17.65], [4.499, 8.106, 19.084], [9.682, 7.874, 24.277], [4.525, 5.368, 18.811], [4.358, 6.54, 20.37], [6.18, 7.876, 24.264], [0.7, 0.036, 20.124], [4.432, 6.726, 23.834], [3.674, 5.466, 16.186], [6.18, 2.626, 24.274], [3.507, 8.158, 16.254], [0.928, 2.937, 22.449], [9.679, 5.432, 24.213], [7.938, 8.186, 22.452], [7.983, 8.418, 19.913], [9.677, 4.056, 22.742], [9.679, 2.624, 24.27], [9.704, 9.252, 20.657], [6.136, 4.048, 20.534], [4.443, 10.102, 19.807], [2.679, 4.057, 22.742], [1.556, 1.869, 19.466], [2.685, 7.875, 24.264], [0.905, 1.765, 14.878], [9.685, 0.183, 24.221], [4.229, 3.424, 19.536], [2.803, 4.171, 20.639], [2.68, 2.625, 24.269], [2.685, 9.308, 22.738], [7.938, 0.21, 22.264], [4.433, 5.461, 22.257], [8.32, 8.151, 17.944], [0.93, 1.472, 23.841], [2.686, 0.184, 24.206], [2.374, 3.378, 14.907], [6.227, 9.446, 20.644], [4.946, 1.552, 19.685], [1.986, 4.405, 16.737], [6.182, 4.057, 22.744], [7.928, 2.932, 22.45], [0.929, 6.723, 23.841], [9.721, 1.474, 20.286], [2.283, 0.57, 15.618], [7.929, 5.46, 22.26], [7.798, 5.138, 19.815], [1.071, 5.85, 15.714], [3.738, 0.006, 17.884], [0.928, 0.214, 22.26], [0.648, 2.546, 16.805], [6.189, 9.309, 22.739], [4.409, 10.082, 15.899], [9.826, 4.249, 20.59], [5.028, 1.35, 15.331], [7.943, 9.879, 16.858], [7.754, 9.569, 13.58], [7.572, 7.794, 15.454], [8.938, 6.379, 16.551], [2.396, 6.879, 20.32], [10.369, 3.07, 11.158], [5.92, 9.475, 17.078], [5.188, 7.095, 17.31], [4.354, 2.562, 12.797], [7.507, 1.514, 20.203], [8.279, 4.93, 15.138], [0.794, 10.266, 18.167], [6.899, 1.785, 12.014], [1.204, 3.93, 12.487], [8.806, 0.886, 12.004], [2.78, 6.811, 14.779], [3.284, 3.046, 17.734], [4.658, 3.354, 14.796]]}, "run_times": ["melt and quench of 2 cells with the learned potential PET-MAD, 64 runs (164 atoms): 2,056 to 6,137 s each on 4 vCPUs (AMD EPYC, Intel Xeon).", "r²SCAN relaxation, 128 runs (164 atoms): 102 to 1,683 s each on 16 vCPUs (AMD EPYC, Intel Xeon).", "HSE06 single point, 4 runs (164 atoms): 392 to 1,036 s each on 16 vCPUs (AMD EPYC, Intel Xeon)."]}